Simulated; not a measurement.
{"series": "Core levels of the products of the adsorption of Hf(NEtMe)4 on hydroxylated SiO₂", "what_changes": "its form and face", "about": "These values are gathered from the members' own records, and the series may have further members that aren't given here. A pair of members is compared in the methods that have both. The methods disagree on it if two put it in opposite orders, each by more than any stated margin, and it's otherwise too close to tell if one is within that margin. Signs are counted likewise. A percentage is null where the mean size is within the margin. Agreement between methods doesn't show that they're right.", "quantities": [{"quantity": "Hf 4f7/2 binding energy from the clean face's vacuum level, in eV", "methods_and_checks": ["Plane-wave PAW DFT in VASP 6.6.1, as the difference of total energies with and without a core hole, corrected on a surface for the hole's periodic images. Each functional takes the same structure, which r²SCAN+rVV10 in our DFT code relaxed, mostly from a learned potential's proposal. Each element's binding energies are tied to one measured line, so the functionals' agreement on their size shows little, and it's their changes between members that test them. The runs have a frozen core, and on our test molecules r²SCAN's 2p shifts of Al, Si, P and S were on average 6 to 7% larger than all-electron PySCF's, by up to 0.6 eV, and some metals' were off by as large a share or more. A small shift whose initial- and final-state parts nearly cancel can be off by a larger one. A member with unlike atoms of an element gives the sort that its note names. Unless the quantity names an element, that atom can be of another element from one member to the next, as the one that binds comes first. Outside metals each face has its own zero, its vacuum level, so a change of binding energy between faces includes that of their potentials, and spectra wouldn't show it as it stands. Members can differ in their site and coverage, and their own records have the known errors."], "members": [{"member": "α-quartz SiO₂(0001) with 9.7 geminal silanols per nm²", "note": "4f7/2 of Hf in C12H33HfN4, bonded to 4 N, and to O of the surface; its sort is unchecked against measurements", "r²SCAN": 20.63, "HSE06": 20.63, "PBEsol": 20.28}, {"member": "α-cristobalite SiO₂(101) with 4.9 single silanols per nm²", "note": "4f7/2 of Hf in C12H34HfN4, bonded to 4 N, and to O of the surface; its sort is unchecked against measurements", "r²SCAN": 21.9, "HSE06": 21.92, "PBEsol": 21.55}, {"member": "amorphous SiO₂ with 4.1 OH per nm²", "note": "4f7/2 of Hf in C12H33HfN4, bonded to 4 N, and to 2 O of the surface; its sort is unchecked against measurements", "r²SCAN": 20.27, "HSE06": 20.27, "PBEsol": 19.92}], "agreement": {"margin": 0.1, "all methods": {"on_each_member's_sign": {"agree": 3, "disagree": 0}, "on_each_pair's_order": {"agree": 3, "disagree": 0}}, "HSE06 against r²SCAN": {"on_each_member's_sign": {"agree": 3, "disagree": 0}, "on_each_pair's_order": {"agree": 3, "disagree": 0}, "mean_difference": 0.00667, "mean_absolute_difference_as_percent_of_the_mean_size": 0.0, "mean_absolute_difference_in_changes_between_members_as_percent_of_their_mean_size": 1.2}, "PBEsol against r²SCAN": {"on_each_member's_sign": {"agree": 3, "disagree": 0}, "on_each_pair's_order": {"agree": 3, "disagree": 0}, "mean_difference": -0.35, "mean_absolute_difference_as_percent_of_the_mean_size": 1.7, "mean_absolute_difference_in_changes_between_members_as_percent_of_their_mean_size": 0.0}}}, {"quantity": "shift from free Hf(NEtMe)4's Hf bonded to 4 N, in eV", "methods_and_checks": ["Plane-wave PAW DFT in VASP 6.6.1, as the difference of total energies with and without a core hole, corrected on a surface for the hole's periodic images. Each functional takes the same structure, which r²SCAN+rVV10 in our DFT code relaxed, mostly from a learned potential's proposal. Each element's binding energies are tied to one measured line, so the functionals' agreement on their size shows little, and it's their changes between members that test them. The runs have a frozen core, and on our test molecules r²SCAN's 2p shifts of Al, Si, P and S were on average 6 to 7% larger than all-electron PySCF's, by up to 0.6 eV, and some metals' were off by as large a share or more. A small shift whose initial- and final-state parts nearly cancel can be off by a larger one. A member with unlike atoms of an element gives the sort that its note names. Unless the quantity names an element, that atom can be of another element from one member to the next, as the one that binds comes first. Outside metals each face has its own zero, its vacuum level, so a change of binding energy between faces includes that of their potentials, and spectra wouldn't show it as it stands. Members can differ in their site and coverage, and their own records have the known errors."], "members": [{"member": "α-quartz SiO₂(0001) with 9.7 geminal silanols per nm²", "note": "4f7/2 of Hf in C12H33HfN4, bonded to 4 N, and to O of the surface; counted from free Hf(NEtMe)4's Hf bonded to 4 N; its sort is unchecked against measurements", "r²SCAN": 0.49, "HSE06": 0.51, "PBEsol": 0.42}, {"member": "α-cristobalite SiO₂(101) with 4.9 single silanols per nm²", "note": "4f7/2 of Hf in C12H34HfN4, bonded to 4 N, and to O of the surface; counted from free Hf(NEtMe)4's Hf bonded to 4 N; its sort is unchecked against measurements", "r²SCAN": 1.76, "HSE06": 1.79, "PBEsol": 1.69}, {"member": "amorphous SiO₂ with 4.1 OH per nm²", "note": "4f7/2 of Hf in C12H33HfN4, bonded to 4 N, and to 2 O of the surface; counted from free Hf(NEtMe)4's Hf bonded to 4 N; its sort is unchecked against measurements", "r²SCAN": 0.13, "HSE06": 0.14, "PBEsol": 0.06}], "agreement": {"margin": 0.1, "all methods": {"on_each_member's_sign": {"agree": 2, "disagree": 0, "too_close_to_tell": 1}, "on_each_pair's_order": {"agree": 3, "disagree": 0}}, "HSE06 against r²SCAN": {"on_each_member's_sign": {"agree": 3, "disagree": 0}, "on_each_pair's_order": {"agree": 3, "disagree": 0}, "mean_difference": 0.02, "mean_absolute_difference_as_percent_of_the_mean_size": 2.5, "mean_absolute_difference_in_changes_between_members_as_percent_of_their_mean_size": 1.2}, "PBEsol against r²SCAN": {"on_each_member's_sign": {"agree": 2, "disagree": 0, "too_close_to_tell": 1}, "on_each_pair's_order": {"agree": 3, "disagree": 0}, "mean_difference": -0.07, "mean_absolute_difference_as_percent_of_the_mean_size": 8.8, "mean_absolute_difference_in_changes_between_members_as_percent_of_their_mean_size": 0.0}}}, {"quantity": "N 1s binding energy from the clean face's vacuum level, in eV", "methods_and_checks": ["Plane-wave PAW DFT in VASP 6.6.1, as the difference of total energies with and without a core hole, corrected on a surface for the hole's periodic images. Each functional takes the same structure, which r²SCAN+rVV10 in our DFT code relaxed, mostly from a learned potential's proposal. Each element's binding energies are tied to one measured line, so the functionals' agreement on their size shows little, and it's their changes between members that test them. The runs have a frozen core, and on our test molecules r²SCAN's 2p shifts of Al, Si, P and S were on average 6 to 7% larger than all-electron PySCF's, by up to 0.6 eV, and some metals' were off by as large a share or more. A small shift whose initial- and final-state parts nearly cancel can be off by a larger one. A member with unlike atoms of an element gives the sort that its note names. Unless the quantity names an element, that atom can be of another element from one member to the next, as the one that binds comes first. Outside metals each face has its own zero, its vacuum level, so a change of binding energy between faces includes that of their potentials, and spectra wouldn't show it as it stands. Members can differ in their site and coverage, and their own records have the known errors."], "members": [{"member": "α-quartz SiO₂(0001) with 9.7 geminal silanols per nm²", "note": "1s of N in C12H33HfN4, bonded to H, 2 C and Hf; its sort is unchecked against measurements", "r²SCAN": 405.4, "HSE06": 405.49, "PBEsol": 405.42}, {"member": "α-cristobalite SiO₂(101) with 4.9 single silanols per nm²", "note": "1s of N in C12H34HfN4, bonded to H, 2 C and Hf; the mean of 1 at 405.06 and 1 at 405.72 in r²SCAN; its sort is unchecked against measurements", "r²SCAN": 405.39, "HSE06": 405.5, "PBEsol": 405.42}, {"member": "amorphous SiO₂ with 4.1 OH per nm²", "note": "1s of N in C12H33HfN4, bonded to H, 2 C and Hf; its sort is unchecked against measurements", "r²SCAN": 404.7, "HSE06": 404.76, "PBEsol": 404.71}], "agreement": {"margin": 0.1, "all methods": {"on_each_member's_sign": {"agree": 3, "disagree": 0}, "on_each_pair's_order": {"agree": 2, "disagree": 0, "too_close_to_tell": 1}}, "HSE06 against r²SCAN": {"on_each_member's_sign": {"agree": 3, "disagree": 0}, "on_each_pair's_order": {"agree": 2, "disagree": 0, "too_close_to_tell": 1}, "mean_difference": 0.0867, "mean_absolute_difference_as_percent_of_the_mean_size": 0.0, "mean_absolute_difference_in_changes_between_members_as_percent_of_their_mean_size": 7.1}, "PBEsol against r²SCAN": {"on_each_member's_sign": {"agree": 3, "disagree": 0}, "on_each_pair's_order": {"agree": 2, "disagree": 0, "too_close_to_tell": 1}, "mean_difference": 0.02, "mean_absolute_difference_as_percent_of_the_mean_size": 0.0, "mean_absolute_difference_in_changes_between_members_as_percent_of_their_mean_size": 2.9}}}, {"quantity": "shift from free Hf(NEtMe)4's N bonded to 2 C and Hf, in eV", "methods_and_checks": ["Plane-wave PAW DFT in VASP 6.6.1, as the difference of total energies with and without a core hole, corrected on a surface for the hole's periodic images. Each functional takes the same structure, which r²SCAN+rVV10 in our DFT code relaxed, mostly from a learned potential's proposal. Each element's binding energies are tied to one measured line, so the functionals' agreement on their size shows little, and it's their changes between members that test them. The runs have a frozen core, and on our test molecules r²SCAN's 2p shifts of Al, Si, P and S were on average 6 to 7% larger than all-electron PySCF's, by up to 0.6 eV, and some metals' were off by as large a share or more. A small shift whose initial- and final-state parts nearly cancel can be off by a larger one. A member with unlike atoms of an element gives the sort that its note names. Unless the quantity names an element, that atom can be of another element from one member to the next, as the one that binds comes first. Outside metals each face has its own zero, its vacuum level, so a change of binding energy between faces includes that of their potentials, and spectra wouldn't show it as it stands. Members can differ in their site and coverage, and their own records have the known errors."], "members": [{"member": "α-quartz SiO₂(0001) with 9.7 geminal silanols per nm²", "note": "1s of N in C12H33HfN4, bonded to H, 2 C and Hf; counted from free Hf(NEtMe)4's N bonded to 2 C and Hf; its sort is unchecked against measurements", "r²SCAN": 2.65, "HSE06": 2.68, "PBEsol": 2.49}, {"member": "α-cristobalite SiO₂(101) with 4.9 single silanols per nm²", "note": "1s of N in C12H34HfN4, bonded to H, 2 C and Hf; the mean of 1 at 2.30 and 1 at 2.97 in r²SCAN; counted from free Hf(NEtMe)4's N bonded to 2 C and Hf; its sort is unchecked against measurements", "r²SCAN": 2.63, "HSE06": 2.69, "PBEsol": 2.48}, {"member": "amorphous SiO₂ with 4.1 OH per nm²", "note": "1s of N in C12H33HfN4, bonded to H, 2 C and Hf; counted from free Hf(NEtMe)4's N bonded to 2 C and Hf; its sort is unchecked against measurements", "r²SCAN": 1.95, "HSE06": 1.94, "PBEsol": 1.77}], "agreement": {"margin": 0.1, "all methods": {"on_each_member's_sign": {"agree": 3, "disagree": 0}, "on_each_pair's_order": {"agree": 2, "disagree": 0, "too_close_to_tell": 1}}, "HSE06 against r²SCAN": {"on_each_member's_sign": {"agree": 3, "disagree": 0}, "on_each_pair's_order": {"agree": 2, "disagree": 0, "too_close_to_tell": 1}, "mean_difference": 0.0267, "mean_absolute_difference_as_percent_of_the_mean_size": 1.4, "mean_absolute_difference_in_changes_between_members_as_percent_of_their_mean_size": 10.0}, "PBEsol against r²SCAN": {"on_each_member's_sign": {"agree": 3, "disagree": 0}, "on_each_pair's_order": {"agree": 2, "disagree": 0, "too_close_to_tell": 1}, "mean_difference": -0.163, "mean_absolute_difference_as_percent_of_the_mean_size": 6.8, "mean_absolute_difference_in_changes_between_members_as_percent_of_their_mean_size": 4.3}}}, {"quantity": "C 1s binding energy from the clean face's vacuum level, in eV", "methods_and_checks": ["Plane-wave PAW DFT in VASP 6.6.1, as the difference of total energies with and without a core hole, corrected on a surface for the hole's periodic images. Each functional takes the same structure, which r²SCAN+rVV10 in our DFT code relaxed, mostly from a learned potential's proposal. Each element's binding energies are tied to one measured line, so the functionals' agreement on their size shows little, and it's their changes between members that test them. The runs have a frozen core, and on our test molecules r²SCAN's 2p shifts of Al, Si, P and S were on average 6 to 7% larger than all-electron PySCF's, by up to 0.6 eV, and some metals' were off by as large a share or more. A small shift whose initial- and final-state parts nearly cancel can be off by a larger one. A member with unlike atoms of an element gives the sort that its note names. Unless the quantity names an element, that atom can be of another element from one member to the next, as the one that binds comes first. Outside metals each face has its own zero, its vacuum level, so a change of binding energy between faces includes that of their potentials, and spectra wouldn't show it as it stands. Members can differ in their site and coverage, and their own records have the known errors."], "members": [{"member": "α-quartz SiO₂(0001) with 9.7 geminal silanols per nm²", "note": "1s of C in C12H33HfN4, bonded to 3 H and N; the mean of 2 at 290.15 and 2 at 290.82 in r²SCAN; its sort is unchecked against measurements", "r²SCAN": 290.49, "HSE06": 290.51, "PBEsol": 290.42}, {"member": "α-cristobalite SiO₂(101) with 4.9 single silanols per nm²", "note": "1s of C in C12H34HfN4, bonded to 3 H and N; the mean of 3 at 291.43 and 1 at 292.11 in r²SCAN; its sort is unchecked against measurements", "r²SCAN": 291.6, "HSE06": 291.65, "PBEsol": 291.51}, {"member": "amorphous SiO₂ with 4.1 OH per nm²", "note": "1s of C in C12H33HfN4, bonded to 3 H and N; the mean of 3 at 290.02 and 1 at 290.65 in r²SCAN; its sort is unchecked against measurements", "r²SCAN": 290.18, "HSE06": 290.2, "PBEsol": 290.13}], "agreement": {"margin": 0.1, "all methods": {"on_each_member's_sign": {"agree": 3, "disagree": 0}, "on_each_pair's_order": {"agree": 3, "disagree": 0}}, "HSE06 against r²SCAN": {"on_each_member's_sign": {"agree": 3, "disagree": 0}, "on_each_pair's_order": {"agree": 3, "disagree": 0}, "mean_difference": 0.03, "mean_absolute_difference_as_percent_of_the_mean_size": 0.0, "mean_absolute_difference_in_changes_between_members_as_percent_of_their_mean_size": 2.1}, "PBEsol against r²SCAN": {"on_each_member's_sign": {"agree": 3, "disagree": 0}, "on_each_pair's_order": {"agree": 3, "disagree": 0}, "mean_difference": -0.07, "mean_absolute_difference_as_percent_of_the_mean_size": 0.0, "mean_absolute_difference_in_changes_between_members_as_percent_of_their_mean_size": 2.8}}}, {"quantity": "shift from free Hf(NEtMe)4's C bonded to 3 H and N, in eV", "methods_and_checks": ["Plane-wave PAW DFT in VASP 6.6.1, as the difference of total energies with and without a core hole, corrected on a surface for the hole's periodic images. Each functional takes the same structure, which r²SCAN+rVV10 in our DFT code relaxed, mostly from a learned potential's proposal. Each element's binding energies are tied to one measured line, so the functionals' agreement on their size shows little, and it's their changes between members that test them. The runs have a frozen core, and on our test molecules r²SCAN's 2p shifts of Al, Si, P and S were on average 6 to 7% larger than all-electron PySCF's, by up to 0.6 eV, and some metals' were off by as large a share or more. A small shift whose initial- and final-state parts nearly cancel can be off by a larger one. A member with unlike atoms of an element gives the sort that its note names. Unless the quantity names an element, that atom can be of another element from one member to the next, as the one that binds comes first. Outside metals each face has its own zero, its vacuum level, so a change of binding energy between faces includes that of their potentials, and spectra wouldn't show it as it stands. Members can differ in their site and coverage, and their own records have the known errors."], "members": [{"member": "α-quartz SiO₂(0001) with 9.7 geminal silanols per nm²", "note": "1s of C in C12H33HfN4, bonded to 3 H and N; the mean of 2 at -0.63 and 2 at 0.03 in r²SCAN; counted from free Hf(NEtMe)4's C bonded to 3 H and N (the mean of 4 such atoms, at 290.79 eV in r²SCAN, which lie from 290.73 to 290.92); its sort is unchecked against measurements", "r²SCAN": -0.3, "HSE06": -0.3, "PBEsol": -0.34}, {"member": "α-cristobalite SiO₂(101) with 4.9 single silanols per nm²", "note": "1s of C in C12H34HfN4, bonded to 3 H and N; the mean of 3 at 0.64 and 1 at 1.32 in r²SCAN; counted from free Hf(NEtMe)4's C bonded to 3 H and N (the mean of 4 such atoms, at 290.79 eV in r²SCAN, which lie from 290.73 to 290.92); its sort is unchecked against measurements", "r²SCAN": 0.81, "HSE06": 0.84, "PBEsol": 0.75}, {"member": "amorphous SiO₂ with 4.1 OH per nm²", "note": "1s of C in C12H33HfN4, bonded to 3 H and N; the mean of 3 at -0.77 and 1 at -0.14 in r²SCAN; counted from free Hf(NEtMe)4's C bonded to 3 H and N (the mean of 4 such atoms, at 290.79 eV in r²SCAN, which lie from 290.73 to 290.92); its sort is unchecked against measurements", "r²SCAN": -0.61, "HSE06": -0.61, "PBEsol": -0.64}], "agreement": {"margin": 0.1, "all methods": {"on_each_member's_sign": {"agree": 3, "disagree": 0}, "on_each_pair's_order": {"agree": 3, "disagree": 0}}, "HSE06 against r²SCAN": {"on_each_member's_sign": {"agree": 3, "disagree": 0}, "on_each_pair's_order": {"agree": 3, "disagree": 0}, "mean_difference": 0.01, "mean_absolute_difference_as_percent_of_the_mean_size": 1.7, "mean_absolute_difference_in_changes_between_members_as_percent_of_their_mean_size": 2.1}, "PBEsol against r²SCAN": {"on_each_member's_sign": {"agree": 3, "disagree": 0}, "on_each_pair's_order": {"agree": 3, "disagree": 0}, "mean_difference": -0.0433, "mean_absolute_difference_as_percent_of_the_mean_size": 7.6, "mean_absolute_difference_in_changes_between_members_as_percent_of_their_mean_size": 2.1}}}, {"quantity": "shift from free Hf(NEtMe)4's C bonded to 2 H, N and C, in eV", "methods_and_checks": ["Plane-wave PAW DFT in VASP 6.6.1, as the difference of total energies with and without a core hole, corrected on a surface for the hole's periodic images. Each functional takes the same structure, which r²SCAN+rVV10 in our DFT code relaxed, mostly from a learned potential's proposal. Each element's binding energies are tied to one measured line, so the functionals' agreement on their size shows little, and it's their changes between members that test them. The runs have a frozen core, and on our test molecules r²SCAN's 2p shifts of Al, Si, P and S were on average 6 to 7% larger than all-electron PySCF's, by up to 0.6 eV, and some metals' were off by as large a share or more. A small shift whose initial- and final-state parts nearly cancel can be off by a larger one. A member with unlike atoms of an element gives the sort that its note names. Unless the quantity names an element, that atom can be of another element from one member to the next, as the one that binds comes first. Outside metals each face has its own zero, its vacuum level, so a change of binding energy between faces includes that of their potentials, and spectra wouldn't show it as it stands. Members can differ in their site and coverage, and their own records have the known errors."], "members": [{"member": "α-quartz SiO₂(0001) with 9.7 geminal silanols per nm²", "note": "1s of C in C12H33HfN4, bonded to 2 H, N and C; the mean of 3 at -0.17 and 1 at 0.73 in r²SCAN; counted from free Hf(NEtMe)4's C bonded to 2 H, N and C; its sort is unchecked against measurements", "r²SCAN": 0.05, "HSE06": 0.05, "PBEsol": 0.03}, {"member": "α-cristobalite SiO₂(101) with 4.9 single silanols per nm²", "note": "1s of C in C12H34HfN4, bonded to 2 H, N and C; counted from free Hf(NEtMe)4's C bonded to 2 H, N and C; its sort is unchecked against measurements", "r²SCAN": 1.06, "HSE06": 1.08, "PBEsol": 0.98}, {"member": "amorphous SiO₂ with 4.1 OH per nm²", "note": "1s of C in C12H33HfN4, bonded to 2 H, N and C; the mean of 3 at -0.62 and 1 at 0.04 in r²SCAN; counted from free Hf(NEtMe)4's C bonded to 2 H, N and C; its sort is unchecked against measurements", "r²SCAN": -0.46, "HSE06": -0.47, "PBEsol": -0.48}], "agreement": {"margin": 0.1, "all methods": {"on_each_member's_sign": {"agree": 2, "disagree": 0, "too_close_to_tell": 1}, "on_each_pair's_order": {"agree": 3, "disagree": 0}}, "HSE06 against r²SCAN": {"on_each_member's_sign": {"agree": 2, "disagree": 0, "too_close_to_tell": 1}, "on_each_pair's_order": {"agree": 3, "disagree": 0}, "mean_difference": 0.00333, "mean_absolute_difference_as_percent_of_the_mean_size": 1.9, "mean_absolute_difference_in_changes_between_members_as_percent_of_their_mean_size": 2.0}, "PBEsol against r²SCAN": {"on_each_member's_sign": {"agree": 2, "disagree": 0, "too_close_to_tell": 1}, "on_each_pair's_order": {"agree": 3, "disagree": 0}, "mean_difference": -0.04, "mean_absolute_difference_as_percent_of_the_mean_size": 7.6, "mean_absolute_difference_in_changes_between_members_as_percent_of_their_mean_size": 3.9}}}, {"quantity": "shift from free Hf(NEtMe)4's C bonded to 3 H and C, in eV", "methods_and_checks": ["Plane-wave PAW DFT in VASP 6.6.1, as the difference of total energies with and without a core hole, corrected on a surface for the hole's periodic images. Each functional takes the same structure, which r²SCAN+rVV10 in our DFT code relaxed, mostly from a learned potential's proposal. Each element's binding energies are tied to one measured line, so the functionals' agreement on their size shows little, and it's their changes between members that test them. The runs have a frozen core, and on our test molecules r²SCAN's 2p shifts of Al, Si, P and S were on average 6 to 7% larger than all-electron PySCF's, by up to 0.6 eV, and some metals' were off by as large a share or more. A small shift whose initial- and final-state parts nearly cancel can be off by a larger one. A member with unlike atoms of an element gives the sort that its note names. Unless the quantity names an element, that atom can be of another element from one member to the next, as the one that binds comes first. Outside metals each face has its own zero, its vacuum level, so a change of binding energy between faces includes that of their potentials, and spectra wouldn't show it as it stands. Members can differ in their site and coverage, and their own records have the known errors."], "members": [{"member": "α-quartz SiO₂(0001) with 9.7 geminal silanols per nm²", "note": "1s of C in C12H33HfN4, bonded to 3 H and C; the mean of 3 at -0.10 and 1 at 0.56 in r²SCAN; counted from free Hf(NEtMe)4's C bonded to 3 H and C; its sort is unchecked against measurements", "r²SCAN": 0.07, "HSE06": 0.07, "PBEsol": 0.06}, {"member": "α-cristobalite SiO₂(101) with 4.9 single silanols per nm²", "note": "1s of C in C12H34HfN4, bonded to 3 H and C; counted from free Hf(NEtMe)4's C bonded to 3 H and C; its sort is unchecked against measurements", "r²SCAN": 1.0, "HSE06": 1.02, "PBEsol": 0.98}, {"member": "amorphous SiO₂ with 4.1 OH per nm²", "note": "1s of C in C12H33HfN4, bonded to 3 H and C; the mean of 3 at -0.57 and 1 at 0.03 in r²SCAN; counted from free Hf(NEtMe)4's C bonded to 3 H and C; its sort is unchecked against measurements", "r²SCAN": -0.42, "HSE06": -0.42, "PBEsol": -0.42}], "agreement": {"margin": 0.1, "all methods": {"on_each_member's_sign": {"agree": 2, "disagree": 0, "too_close_to_tell": 1}, "on_each_pair's_order": {"agree": 3, "disagree": 0}}, "HSE06 against r²SCAN": {"on_each_member's_sign": {"agree": 2, "disagree": 0, "too_close_to_tell": 1}, "on_each_pair's_order": {"agree": 3, "disagree": 0}, "mean_difference": 0.00667, "mean_absolute_difference_as_percent_of_the_mean_size": 1.3, "mean_absolute_difference_in_changes_between_members_as_percent_of_their_mean_size": 1.4}, "PBEsol against r²SCAN": {"on_each_member's_sign": {"agree": 2, "disagree": 0, "too_close_to_tell": 1}, "on_each_pair's_order": {"agree": 3, "disagree": 0}, "mean_difference": -0.01, "mean_absolute_difference_as_percent_of_the_mean_size": 2.0, "mean_absolute_difference_in_changes_between_members_as_percent_of_their_mean_size": 1.4}}}, {"quantity": "shift from the substrate's own line, of a surface atom that the species has changed, in eV", "methods_and_checks": ["Plane-wave PAW DFT in VASP 6.6.1, as the difference of total energies with and without a core hole, corrected on a surface for the hole's periodic images. Each functional takes the same structure, which r²SCAN+rVV10 in our DFT code relaxed, mostly from a learned potential's proposal. Each element's binding energies are tied to one measured line, so the functionals' agreement on their size shows little, and it's their changes between members that test them. The runs have a frozen core, and on our test molecules r²SCAN's 2p shifts of Al, Si, P and S were on average 6 to 7% larger than all-electron PySCF's, by up to 0.6 eV, and some metals' were off by as large a share or more. A small shift whose initial- and final-state parts nearly cancel can be off by a larger one. A member with unlike atoms of an element gives the sort that its note names. Unless the quantity names an element, that atom can be of another element from one member to the next, as the one that binds comes first. Outside metals each face has its own zero, its vacuum level, so a change of binding energy between faces includes that of their potentials, and spectra wouldn't show it as it stands. Members can differ in their site and coverage, and their own records have the known errors."], "members": [{"member": "α-quartz SiO₂(0001) with 9.7 geminal silanols per nm²", "note": "1s of surface O bonded to Si, and to Hf of the species; its sort is unchecked against measurements", "r²SCAN": -1.85, "HSE06": -1.85, "PBEsol": -1.77}, {"member": "α-cristobalite SiO₂(101) with 4.9 single silanols per nm²", "note": "1s of surface O bonded to Si, and to Hf of the species; its sort is unchecked against measurements", "r²SCAN": -1.01, "HSE06": -0.99, "PBEsol": -0.95}, {"member": "amorphous SiO₂ with 4.1 OH per nm²", "note": "1s of surface O bonded to Si, and to Hf of the species; its sort is unchecked against measurements", "r²SCAN": -1.87, "HSE06": -1.86, "PBEsol": -1.77}], "agreement": {"margin": 0.1, "all methods": {"on_each_member's_sign": {"agree": 3, "disagree": 0}, "on_each_pair's_order": {"agree": 2, "disagree": 0, "too_close_to_tell": 1}}, "HSE06 against r²SCAN": {"on_each_member's_sign": {"agree": 3, "disagree": 0}, "on_each_pair's_order": {"agree": 2, "disagree": 0, "too_close_to_tell": 1}, "mean_difference": 0.01, "mean_absolute_difference_as_percent_of_the_mean_size": 0.6, "mean_absolute_difference_in_changes_between_members_as_percent_of_their_mean_size": 2.3}, "PBEsol against r²SCAN": {"on_each_member's_sign": {"agree": 3, "disagree": 0}, "on_each_pair's_order": {"agree": 2, "disagree": 0, "too_close_to_tell": 1}, "mean_difference": 0.08, "mean_absolute_difference_as_percent_of_the_mean_size": 5.1, "mean_absolute_difference_in_changes_between_members_as_percent_of_their_mean_size": 4.7}}}]}